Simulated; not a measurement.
{"formula": "Au5Sn", "space_group": "Cmmm", "property": "electric field gradients and quadrupole couplings", "method": {"name": "r²SCAN", "program": "dft", "known_error": "These runs use's own PAW data, which differ from the ground state's."}, "notes": ["The gradients are for atoms at rest. Vzz is the tensor's principal value of largest size. A coupling is the size of eQVzz/h, for the isotope's tabulated quadrupole moment Q (Stone, IAEA, INDC(NDS)-0833, 2021). A site's number counts its element's sites in the structure's order.", "Spin–orbit coupling is left out, which can move the gradients at and beside Au and Sn. In our tests it moved some heavy elements' by next to nothing, and Bi's in Bi₂Se₃ by over half."], "caution": "Some of these results are doubtful; see the notes after them.", "values": {"sites": {"Au1": {"Vzz_1e21_V_per_m2": -8.7, "asymmetry": 0.23, "Vzz_axis": "along b", "isotope": "197Au", "quadrupole_coupling_size_MHz": 115, "highest_NQR_line_MHz": 58.1}, "Au2": {"Vzz_1e21_V_per_m2": -4.58, "asymmetry": 0.02, "Vzz_axis": "along a", "isotope": "197Au", "quadrupole_coupling_size_MHz": 60.6, "highest_NQR_line_MHz": 30.3}, "Au3": {"Vzz_1e21_V_per_m2": -5.93, "asymmetry": 0.05, "Vzz_axis": "along c", "isotope": "197Au", "quadrupole_coupling_size_MHz": 78.4, "highest_NQR_line_MHz": 39.2}, "Sn": {"Vzz_1e21_V_per_m2": null}}}, "structure": {"cell": {"a": 4.275, "b": 12.351, "c": 4.195}, "sites": [["Au", "2a", 0, 0, 0], ["Au", "4i", 0, 0.3293, 0], ["Au", "4j", 0, 0.166, 0.5], ["Sn", "2c", 0.5, 0, 0.5]], "relaxed_in": "r²SCAN", "starting_structure": "a calculated one from the Alexandria database"}, "ground_state": {"method": "r²SCAN", "program": "dft", "energy_above_hull_meV_per_atom": 60, "magnetic_order": "none"}, "notes_on_the_results": {"notes": ["In 10²¹ V/m², Vzz comes out as +1.31 (asymmetry 0.92) at Sn. That isn't given as a value, since it changes much with the k-points.", "At Au2, a coarser mesh of k-points changes the gradient by 6%.", "By Löwdin's projections in the DFT code, Au1's d orbitals hold 9.73 electrons, and dxy + dx²−y² − (dxz + dyz)/2 − dz² is −0.03, with z along the axis of Vzz; Au2's d orbitals hold 9.75 electrons, and dxy + dx²−y² − (dxz + dyz)/2 − dz² is −0.02, with z along the axis of Vzz; Au3's d orbitals hold 9.75 electrons, and dxy + dx²−y² − (dxz + dyz)/2 − dz² is −0.02, with z along the axis of Vzz. These counts move charge from anions to cations, so they compare only between sites with like neighbours, and to about 0.03 electron. A positive imbalance makes Vzz more positive, but uneven p orbitals, which aren't counted, often outweigh it.", "The gradient at Au1, Au2 and Au3 is less sure than the known error says. Those of linear gold(I) were 11 to 38% too small, and those of square-planar gold(III) up to 1.9 mm/s off, most of all where the measured one is near zero.", "Where the asymmetry is near 1, Vzz's sign and axis say little.", "The remaining notes are on the crystal's structure and ground state.", "Another structure of this formula, a measured one (COD 1510571) in space group R32, lies 23 meV per atom below the crystal."]}, "run_times": {"this_property": ["r²SCAN single point with electric field gradients (6 atoms, 3,528 k-points): 2.9 min on 4 vCPUs (Intel Xeon).", "r²SCAN single point with electric field gradients on a coarser k-mesh as a check (6 atoms, 1,728 k-points): 33 s on 4 vCPUs (Intel Xeon).", "r²SCAN single point (6 atoms, 768 k-points): 22 s on 4 vCPUs (Intel Xeon).", "Together these used 15 vCPU-minutes."]}}